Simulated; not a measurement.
{"formula": "La5CeP6", "space_group": "C2/m", "property": "relaxed structure and formation energy", "method": {"name": "r²SCAN+rVV10", "program": "dft", "known_error": "On compounds with a large volume per atom in our tests, it missed measured formation enthalpies by 0.06 eV per atom and volumes by 1.7% on average. Its competing phases and elements may have used any of our builds. Put on one zero, their energies agreed within 0.13 meV per atom in nine of ten, but about one magnetic run in fifty ended in another state."}, "notes": ["A learned potential took the relaxation's first steps, and DFT finished it. No distortion of lower symmetry was looked for, except any that an order of spins or orbitals brings, so the crystal may be unstable against one.", "The hull is built from a list of measured and predicted phases of these elements, in the same method. Most of those were relaxed by a learned potential and then loosely by DFT, which in a few left the potential's cell as it was.", "The states at the Fermi level are averaged over about 0.1 eV.", "A label such as La1 counts that element's sites, in the structure's order.", "The formation energy is relative to double hcp La, fcc Ce and black P (measured enthalpies usually start from red P or else from white P, which lies higher).", "Our list of phases has no other structure of this formula, so none was compared.", "r²SCAN leaves the 4f electron of trivalent Ce at the Fermi level, which can make an insulator a metal. A partly filled 4f shell has several states in r²SCAN, and a calculation can end in one that is up to 0.1 eV per atom above the lowest.", "r²SCAN+rVV10 can give a metal moments that are too large, or that the real one lacks, and can choose the wrong order.", "The moment on Ce is the spin alone, without the orbital moment, which opposes the spin and is usually larger."], "caution": "Some of these results are doubtful; see the notes after them.", "structure": {"cell": {"a": 7.374, "b": 12.773, "c": 7.373, "beta": 109.48}, "sites": [["La", "2a", 0, 0, 0], ["La", "4g", 0, 0.333, 0], ["La", "4h", 0, 0.1665, 0.5], ["Ce", "2d", 0, 0.5, 0.5], ["P", "4i", 0.2541, 0, 0.7471], ["P", "8j", 0.2467, 0.3358, 0.7474]], "relaxed_in": "r²SCAN+rVV10", "before_relaxation": {"source": "a calculated one from the Alexandria database", "space_group": "C2/m", "cell": {"a": 7.35, "b": 12.73, "c": 7.351, "beta": 109.48}, "sites": [["La", "2a", 0, 0, 0], ["La", "4g", 0, 0.3325, 0], ["La", "4h", 0, 0.1664, 0.5], ["Ce", "2d", 0, 0.5, 0.5], ["P", "4i", 0.2571, 0, 0.745], ["P", "8j", 0.2441, 0.3376, 0.7453]]}}, "values": {"formation_energy_eV_per_atom": -1.806, "energy_above_hull_meV_per_atom": 0, "cohesive_energy_eV_per_atom": 5.7, "band_gap_eV": 0.0, "states_at_fermi_level_per_eV_per_atom": 0.42, "unenhanced_sommerfeld_coefficient_mJ_per_K2_per_mol_of_atoms": 0.98, "density_g_per_cm3": 5.18, "volume_Å3_per_atom": 27.28, "magnetic_order": "ferromagnetic", "kind_of_order_is_decided_in_this_method": false, "net_moment_μB_per_formula_unit": 0.78, "dimensions_of_bonding": 3, "is_polar": false, "nearest_neighbours_Å": {"Ce–P": 2.97, "La–P": 3.01}, "neighbours": {"La1": "6 P (4 at 3.01 and 2 at 3.05 Å) [LaP₆ octahedron]", "La2": "6 P (4 at 3.01 and 2 at 3.05 Å) [LaP₆ octahedron]", "La3": "6 P (4 at 3.01 and 2 at 3.02 Å) [LaP₆ octahedron]", "Ce": "6 P at 2.97 Å [CeP₆ octahedron]", "P1": "1 Ce at 2.97 Å and 5 La (4 at 3.01 and 1 at 3.05 Å)", "P2": "1 Ce at 2.97 Å and 5 La (3 at 3.01, 1 at 3.02 and 1 at 3.05 Å)"}, "lowest_mixture_of_other_formulas": [{"formula": "LaP", "space_group": "Fm-3m", "share_of_atoms": 0.5, "formation_energy_eV_per_atom": -1.819, "structure_is_from": "the Materials Project"}, {"formula": "La2CeP3", "space_group": "P-3m1", "share_of_atoms": 0.5, "formation_energy_eV_per_atom": -1.792, "structure_is_from": "OQMD"}], "energy_above_that_mixture_meV_per_atom": 0}, "notes_on_the_results": {"notes": ["Through their 6 P, La1 and La2 each share edges with 10 La and 2 Ce, and corners with 4 La (La–P–La 178°) and 2 Ce. Through its 6 P, La3 shares edges with 9 La and 3 Ce, and corners with 6 La (La–P–La 178°). Through its 6 P, Ce shares edges with 12 La, and corners with 6 La.", "The relaxed crystal is itself among the listed phases, one from Alexandria.", "The magnetic order is undecided, since the lowest states are too close to rank with confidence. The spins lie 7.4 Å or more apart and hardly couple, so they would be paramagnetic at all but the lowest temperatures."]}, "run_times": {"relaxation_and_ground_state": ["The learned potential PET-MAD, first guess at the structure, which DFT may not use (12 atoms): 13 s on 4 vCPUs (AMD EPYC).", "r²SCAN+rVV10 single point (12 atoms, 36 k-points, spin-polarised): 44 s on 4 vCPUs (Intel Xeon).", "r²SCAN+rVV10 single point, 13 runs: from 7 s (12 atoms, 108 k-points, light settings) to 99 s (24 atoms, 144 k-points, spin-polarised) on 16 vCPUs, summing to 6.7 min.", "r²SCAN+rVV10 relaxation (12 atoms, 5×5×5 k-mesh, spin-polarised, 5 steps): 56 s on 16 vCPUs (Intel Xeon).", "r²SCAN+rVV10 single point with band energies (12 atoms, 288 k-points, bands at 241 k-points, spin-polarised): 92 s on 16 vCPUs (Intel Xeon).", "Together these used 2.5 vCPU-hours."]}}